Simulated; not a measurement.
{"formula": "Sc2SiO5", "space_group": "I4_1/amd", "property": "Seebeck coefficient against doping and temperature", "of": {"carriers": "electrons"}, "method": {"name": "Boltzmann equation at a constant relaxation time, on HSE06's bands with spin–orbit coupling, as our own script fitted them to its levels and r²SCAN's", "program": "The DFT code and BoltzTraP2 26.3.1", "known_error": "In our only tests with gaps over 1 eV in r²SCAN, on three oxides and TiCoSb, whose gaps reach 2.2 eV, it fell short of all 14 measured coefficients, typically by a third."}, "notes": ["BoltzTraP2 interpolated the bands from 102 k-points that symmetry leaves distinct, and misses further points near the edges by about 3 meV.", "Each mass is that of one parabolic band with as many electrons and the same conductivity or Seebeck coefficient.", "The values without an axis are for grains of all orientations side by side.", "While one sign of carrier conducts, the coefficient depends on how the relaxation time changes with energy, and not on its length. The second set of values has scattering in proportion to the density of states, which in doped crystals missed measurements by more, nearly always falling short, and sometimes had the wrong sign.", "The highest power factor is sought among the dopings of 10¹⁷ to 10²¹ per cm³ that give the coefficient the carriers' own sign, and leave the Fermi level within 0.5 eV of the gap.", "Doping only moves the Fermi level in the static crystal's bands, which is crude at 10²¹ per cm³. Phonon drag and polarons are left out, and whether the crystal can be so doped or so heated isn't calculated.", "The remaining notes are on the crystal's structure and ground state.", "The gap in r²SCAN is typically 20 to 30% too narrow, by our tests."], "values": {"net_doping_per_cm3": [1e+18, 1e+19, 1e+20, 1e+21], "seebeck_coefficient_microvolt_per_K": {"300 K": [-458, -263, -99, -24], "600 K": [-548, -351, -167, -48], "900 K": [-602, -405, -214, -70]}, "seebeck_coefficient_with_scattering_by_density_of_states_microvolt_per_K": {"300 K": [-408, -217, -67, -9], "600 K": [-498, -302, -124, -18], "900 K": [-549, -352, -165, -28]}, "seebeck_coefficient_by_axis_microvolt_per_K": {"a": {"300 K": [-458, -264, -99, -24], "600 K": [-548, -352, -167, -48], "900 K": [-602, -405, -215, -71]}, "c": {"300 K": [-457, -263, -99, -24], "600 K": [-548, -351, -167, -47], "900 K": [-602, -404, -214, -69]}}, "conductivity_over_relaxation_time_1e18_per_ohm_m_s": {"300 K": [0.036, 0.36, 3.5, 29], "600 K": [0.035, 0.35, 3.4, 28], "900 K": [0.034, 0.33, 3.3, 28]}, "conductivity_over_relaxation_time_by_axis_1e18_per_ohm_m_s": {"a": {"300 K": [0.036, 0.36, 3.5, 29], "600 K": [0.035, 0.35, 3.4, 28], "900 K": [0.034, 0.34, 3.3, 28]}, "c": {"300 K": [0.036, 0.36, 3.5, 29], "600 K": [0.035, 0.35, 3.4, 28], "900 K": [0.033, 0.33, 3.3, 27]}}, "fermi_level_above_the_conduction_band_bottom_eV": {"300 K": [-0.07, -0.01, 0.1, 0.42], "600 K": [-0.2, -0.08, 0.07, 0.42], "900 K": [-0.35, -0.17, 0.03, 0.4]}, "conductivity_mass_in_electron_masses": {"300 K": [0.78, 0.78, 0.8, 0.98], "600 K": [0.81, 0.81, 0.83, 0.99], "900 K": [0.84, 0.84, 0.86, 1.0]}, "seebeck_mass_in_electron_masses": {"300 K": [0.76, 0.76, 0.76, 0.8], "600 K": [0.76, 0.77, 0.77, 0.81], "900 K": [0.77, 0.78, 0.78, 0.8]}, "highest_power_factor_over_relaxation_time_1e10_W_per_m_K2_s": {"300 K": 3.6, "600 K": 9.8, "900 K": 17}, "doping_at_that_power_factor_per_cm3": {"300 K": 5e+19, "600 K": 2e+20, "900 K": 3e+20}, "seebeck_coefficient_at_that_power_factor_microvolt_per_K": {"300 K": -136, "600 K": -136, "900 K": -140}, "gap_of_these_bands_eV": 4.52}, "structure": {"origin_choice": 2, "cell": {"a": 5.586, "c": 12.716}, "sites": [["Sc", "8c", 0, 0, 0], ["Si", "4b", 0, 0.25, 0.375], ["O", "4a", 0, 0.75, 0.125], ["O", "16h", 0, 0.0025, 0.3062]], "relaxed_in": "r²SCAN", "starting_structure": "a calculated one from the Alexandria database"}, "ground_state": {"method": "r²SCAN", "program": "dft", "energy_above_hull_meV_per_atom": 65, "magnetic_order": "none"}, "notes_on_the_results": {"notes": ["The bands are r²SCAN's, corrected by a fit to HSE06's own levels at 36 k-points. Near the edges the fit misses a point that is left out of it by about 4 meV, on average.", "The bands have a gap of 4.52 eV, against a gap of 3.23 eV in r²SCAN with spin–orbit coupling.", "Within 0.3 eV of their bottom, the conduction bands have minima at Γ (one valley).", "The remaining notes are on the crystal's structure and ground state.", "Another structure of this formula, one from the Materials Project in space group C2/c, lies 49 meV per atom below the crystal."]}, "run_times": {"this_property": ["r²SCAN+SOC single point with band energies, 4 runs (16 atoms, 75 k-points): from 6 s (bands at 3 k-points) to 42 s (bands at 108 k-points) on 16 vCPUs (Intel Xeon), summing to 65 s.", "Gaussian-process model of a hybrid's correction to the bands, 3 runs: 1 s each on 4 vCPUs (AMD EPYC), summing to 3 s.", "HSE06+SOC single point with band energies, 2 runs (16 atoms, 3×3×3 k-mesh, light settings): 44 s (bands at 12 k-points) and 1.8 min (bands at 18 k-points) on 16 vCPUs (Intel Xeon).", "BoltzTraP2, band interpolation and Boltzmann transport (16 atoms, 11 bands, 102 irreducible k-points): 4 s on 4 vCPUs (AMD EPYC).", "BoltzTraP2, band interpolation and search for valleys (16 atoms, 11 bands, 102 irreducible k-points): 2 s on 4 vCPUs (AMD EPYC).", "Together these used 59 vCPU-minutes."]}}